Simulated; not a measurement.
{"formula": "LaIn3", "space_group": "Pm-3m", "property": "relaxed structure and ground state", "method": {"name": "LAK", "program": "VASP 6.6.1", "in_general": "The crystal is relaxed with density functional theory in VASP, a plane-wave PAW code, using LAK, a meta-GGA functional, with spin. DFT starts from a learned potential's guess (PET-MAD or PET-OMat) where that lies near the starting structure, and from the starting structure too where the guess goes far. A few collinear magnetic orders are tried wherever a moment survives, and the relaxation keeps the starting symmetry unless such an order lowers it. All this is at 0 K, for perfectly ordered crystals, without zero-point energy, spin–orbit coupling, a Hubbard U or long-range dispersion forces. VASP gives the energies, forces and stresses, and our own optimiser moves the atoms and the cell, with the stress corrected for the finite cutoff."}, "values": {"volume_Å3_per_atom": 29.18, "density_g_per_cm3": 6.88, "formation_energy_eV_per_atom": -0.559, "band_gap_eV": 0.0, "magnetic_order": "none"}, "structure": {"cell": {"a": 4.887}, "sites": [["La", "1a", 0, 0, 0], ["In", "3c", 0, 0.5, 0.5]], "relaxed_in": "LAK", "starting_structure": "a calculated one from the Materials Project", "before_relaxation": {"space_group": "Pm-3m", "cell": {"a": 4.774}, "sites": [["La", "1a", 0, 0, 0], ["In", "3c", 0, 0.5, 0.5]]}}, "notes_on_the_results": {"notes": ["Relaxed LaIn₃: space group Pm-3m, 4 atoms in the primitive cell, 29.18 Å³ per atom, 6.88 g/cm³", "Neighbours: La has 12 In at 3.46 Å [cuboctahedron]. In has 4 La at 3.46 Å and 8 In at 3.46 Å [cuboctahedron].", "Formation energy: −0.559 eV per atom, from double hcp La (space group P6_3/mmc, antiferromagnetic in LAK, unlike the real metal) and tetragonal In (space group I4/mmm).", "Magnetism: no moments survive from a start with parallel spins.", "Band gap (LAK): none, so it is a metal. The density of states at the Fermi level, averaged over about 0.1 eV, is 0.51 per eV per atom."]}, "run_times": {"this_calculation": ["VASP, LAK single point (4 atoms, 54 k-points, spin-polarised, light settings): 54 s on 4 vCPUs (AMD EPYC).", "The learned potential PET-OMat, finite-difference Hessian to precondition DFT's relaxation, 2 runs (4 atoms): 6 to 7 s each on 4 vCPUs (Intel Xeon).", "VASP, LAK relaxation (4 atoms, 256 k-points, 4 steps): 3.2 min on 4 vCPUs (AMD EPYC).", "VASP, LAK relaxation (4 atoms, 11×11×11 k-mesh, 3 steps): 3.4 min on 16 vCPUs (AMD EPYC).", "VASP, LAK single point with band energies (4 atoms, 500 k-points, bands at 72 k-points): 2.4 min on 4 vCPUs (AMD EPYC).", "Together these used 81 vCPU-minutes."]}}